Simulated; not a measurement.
{"formula": "HfTiZn", "space_group": "P4/nmm", "property": "relaxed structure and formation energy", "method": {"name": "r²SCAN", "program": "dft", "known_error": "On alloys and other crystals with few anions or none in our tests, it missed measured formation enthalpies by 0.05 eV per atom and volumes by 1.5% on average. Its competing phases and elements may have used any of our builds. Put on one zero, their energies agreed within 0.13 meV per atom in nine of ten, but about one magnetic run in fifty ended in another state."}, "notes": ["A learned potential took the relaxation's first steps, and DFT finished it. No distortion of lower symmetry was looked for, except any that an order of spins or orbitals brings, so the crystal may be unstable against one.", "The values with spin–orbit coupling rest on a further run, with no atom moved. All the others leave it out.", "The hull is built from a list of measured and predicted phases of these elements, in the same method. Most of those were relaxed by a learned potential and then loosely by DFT, which in a few left the potential's cell as it was.", "In our tests the cohesive energies of 22 transition metals missed by 0.4 eV per atom on average, and a compound carries its elements' errors in proportion.", "The states at the Fermi level are averaged over about 0.1 eV.", "The formation energy is relative to hcp Hf, ω-Ti (lower in r²SCAN than its usual form) and hcp Zn.", "Our list of phases has no other structure of this formula, so none was compared."], "values": {"formation_energy_eV_per_atom": -0.182, "energy_above_hull_meV_per_atom": 9, "cohesive_energy_eV_per_atom": 4.35, "band_gap_eV": 0.0, "states_at_fermi_level_per_eV_per_atom": 0.88, "unenhanced_sommerfeld_coefficient_mJ_per_K2_per_mol_of_atoms": 2.06, "density_g_per_cm3": 9.08, "volume_Å3_per_atom": 17.79, "magnetic_order": "none", "formation_energy_with_spin_orbit_eV_per_atom": -0.183, "band_gap_with_spin_orbit_eV": 0.0, "states_at_fermi_level_with_spin_orbit_per_eV_per_atom": 0.88, "dimensions_of_bonding": 3, "is_polar": false, "nearest_neighbours_Å": {"Ti–Zn": 2.73, "Hf–Zn": 2.92}, "neighbours": {"Hf": "4 Zn at 2.92 Å, 8 Hf (4 at 3.07 and 4 at 3.15 Å) and 1 Ti at 3.45 Å", "Ti": "4 Zn at 2.73 Å, 8 Ti (4 at 2.82 and 4 at 3.15 Å) and 1 Hf at 3.45 Å [1 more Zn at 3.29 Å]", "Zn": "4 Ti at 2.73 Å, 4 Hf at 2.92 Å and 4 Zn at 3.15 Å"}, "lowest_mixture_of_other_formulas": [{"formula": "Hf2Zn", "space_group": "I4/mmm", "share_of_atoms": 0.5, "formation_energy_eV_per_atom": -0.202, "structure_is_from": "the Materials Project"}, {"formula": "Ti2Zn", "space_group": "I4/mmm", "share_of_atoms": 0.5, "formation_energy_eV_per_atom": -0.18, "structure_is_from": "the Materials Project"}], "energy_above_that_mixture_meV_per_atom": 9}, "structure": {"origin_choice": 2, "cell": {"a": 3.154, "c": 10.731}, "sites": [["Hf", "2c", 0.25, 0.25, 0.0981], ["Ti", "2c", 0.25, 0.25, 0.42], ["Zn", "2c", 0.25, 0.25, 0.7262]], "relaxed_in": "r²SCAN", "before_relaxation": {"source": "a calculated one from the Open Quantum Materials Database", "space_group": "P4/nmm", "origin_choice": 2, "cell": {"a": 3.144, "c": 10.877}, "sites": [["Hf", "2c", 0.25, 0.25, 0.0972], ["Ti", "2c", 0.25, 0.25, 0.4219], ["Zn", "2c", 0.25, 0.25, 0.7268]]}}, "notes_on_the_results": {"notes": ["The relaxed crystal is itself among the listed phases, one from OQMD.", "No lower state came from starting with parallel or opposed spins."]}, "run_times": {"relaxation_and_ground_state": ["The learned potential PET-MAD, first guess at the structure, which DFT may not use (6 atoms): 14 s on 4 vCPUs (AMD EPYC).", "r²SCAN single point, 14 runs: from 6 s (6 atoms, 288 k-points, light settings) to 27 s (12 atoms, 144 k-points, spin-polarised, light settings) on 4 vCPUs (AMD EPYC), summing to 3.2 min.", "r²SCAN single point (12 atoms, 144 k-points, spin-polarised, light settings): 14 s on 16 vCPUs (AMD EPYC).", "r²SCAN relaxation (6 atoms, 392 k-points, 5 steps): 17 s on 4 vCPUs (AMD EPYC).", "r²SCAN relaxation (6 atoms, 768 k-points, 4 steps): 9 s on 16 vCPUs (Intel Xeon).", "r²SCAN single point with band energies (6 atoms, 400 k-points, bands at 207 k-points): 16 s on 4 vCPUs (AMD EPYC).", "r²SCAN single point with density of states (6 atoms, 243 k-points, 1,944-point k-mesh for the density of states): 10 s on 4 vCPUs (AMD EPYC).", "r²SCAN+SOC single point with density of states (6 atoms, 243 k-points, 1,944-point k-mesh for the density of states): 16 s on 16 vCPUs (AMD EPYC).", "Together these used 27 vCPU-minutes."]}}